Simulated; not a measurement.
{"formula": "Na2MnF4", "space_group": "Pbam", "property": "refractive index and optical absorption", "method": {"name": "r²SCAN+U by independent particles, moved to HSE06's gap, without excitons, local fields, phonons or spin–orbit coupling", "program": "dft", "known_error": "We have no test on magnets, and in our tests on 54 other crystals with direct gaps over 1.2 eV, it missed the refractive index measured below the gap by 3% on average."}, "notes": ["In a magnet one shift for all transitions is crude, and those within an ion's own shell, which colour many such crystals, are missing.", "The onsets share the error of HSE06's gap. We have no test on such salts of divalent manganese, and in our tests on ten ionic halides without moments, to which it gave 4 to 6 eV, HSE06 was 1.1 to 2.6 eV narrower than the measured band gap.", "The remaining notes are on the crystal's structure and ground state.", "In our tests on five chlorides and bromides, the gap in r²SCAN with a U was up to 1.5 eV too narrow. We have tested no fluoride, whose gap may be several eV too narrow.", "r²SCAN+U can choose the wrong magnetic order, or give one to a crystal that really has none."], "caution": "The crystal's structure or ground state is in some doubt; see the notes after the results.", "structure": {"cell": {"a": 5.616, "b": 9.65, "c": 3.26}, "sites": [["Na", "4g", 0.0675, 0.3185, 0], ["Mn", "2b", 0, 0, 0.5], ["F", "4g", 0.2381, 0.0433, 0], ["F", "4h", 0.142, 0.801, 0.5]], "relaxed_in": "r²SCAN+U (U = 1.7 eV on Mn)", "starting_structure": "a calculated one, made by putting other elements into a structure from the Materials Project or the Crystallography Open Database and relaxing it with the learned potential PET-OMat"}, "values": {"refractive_index_at_long_wavelengths": 1.41, "electronic_permittivity": 1.98, "refractive_index_at_589_nm": 1.42, "refractive_index_at_589_nm_by_polarisation": {"along a": 1.41, "along b": 1.41, "along c": 1.42}, "birefringence_at_long_wavelengths": 0.013, "birefringence_at_589_nm": 0.013, "abbe_number": 77, "onset_of_direct_absorption_at_1_per_μm_eV": 5.86, "onset_above_band_gap_eV": 1.04, "onset_of_direct_absorption_at_10_per_μm_eV": 8.38, "direct_absorption_at_589_nm_per_μm": 0, "efficiency_of_an_ideal_solar_cell_0.5_μm_thick_by_direct_absorption_percent": 0.0}, "ground_state": {"method": "r²SCAN+U", "program": "dft", "energy_above_hull_meV_per_atom": 0, "magnetic_order": "antiferromagnetic", "kind_of_order_is_decided_in_this_method": false}, "notes_on_the_results": {"notes": ["Every transition is moved up by 1.12 eV, which makes the least direct gap 4.98 eV, as in HSE06. The band gap in HSE06 is 4.81 eV, and without phonons nothing is absorbed between the two.", "The transition across r²SCAN+U's least direct gap, at Γ, is forbidden or nearly so: its Kane energy 2|p|²/m is under 0.01 eV. No transition at that point up to 3.0 eV higher has a mean Kane energy of 1 eV.", "Direct absorption that is under 1 per μm, but can still matter in a thick piece, begins at the least direct gap of 4.98 eV.", "Some polarisation reaches 1 per μm at 5.54 eV, and at 6.12 eV all of them do, a spread of 0.59 eV. By axis, it is first reached at 5.95 eV along a, 6.12 eV along b and 5.54 eV along c.", "Up to 12 eV, the mean ε₂, smoothed by 0.1 eV, has peaks of 1.7 at 10.3 eV and 1.6 at 11.8 eV.", "The remaining notes are on the crystal's structure and ground state.", "The magnetic order is undecided, since the lowest states are too close to rank with confidence.", "The gap depends on the order: in r²SCAN+U and on the same k-points, another state, with a net moment of 5.0 μB per formula unit, has a gap that is 0.27 eV narrower."]}, "run_times": {"this_property": ["HSE06 single point with band energies (14 atoms, 30 k-points, bands at 7 k-points, spin-polarised): 17 s on 16 vCPUs (AMD EPYC).", "r²SCAN+U single point with independent-particle optics (14 atoms, 210 k-points, 105-point k-mesh for the optics, 111 bands, k·p interpolation between the k-points, spin-polarised): 48 s on 16 vCPUs (Intel Xeon).", "r²SCAN+U single point with independent-particle optics (14 atoms, 210 k-points, 1 k-point for the optics, 34 empty bands, spin-polarised): 19 s on 16 vCPUs (AMD EPYC).", "Together these used 22 vCPU-minutes."]}}